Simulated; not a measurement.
{"material": "AuSn₂ with Co on 2 of 8 Au sites and Al on 3 of 16 Sn sites", "family": "alloyed compounds of solder joints and wire bonds", "design": {"compound": "AuSn2", "pad_additive": "Co", "pad_percent": 30, "solder_additive": "Al", "solder_percent": 20}, "formula": "Au6Co2Sn13Al3", "started_from": "a measured structure of the plain compound (Zeitschrift für Naturforschung B 61, 108, 2006; Crystallography Open Database 7209398)", "space_group_of_that_start": "Pbca", "method": "r²SCAN, at 0 K, with the cell and atoms relaxed and without spin–orbit coupling", "check_against_measurements": {"summary": "For plain compounds the change of volume passed its check against diffraction, where differences between two missed by 1.6 percentage points (root mean square, 106 crystals), or 2.1 for those of Fe and Co (19). So did an additive's effect on it in alloys without Fe or Co, missing by 0.8 in 10 series. The heat was compared with calorimetry on 52 crystals, and on 11 additions, whose effects it missed by 3.7 kJ for each mole of atoms, against a bar of 2.5, and the energy above rivals is unchecked.", "properties": {"change of volume": {"bar": "missed, with an error in an additive's effect of 1.01 percentage points in alloys with Fe or Co, the only ones that missed, against a bar of 1 and 1.7 for predicting no change", "least_change_taken_as_resolved": "2.2 percentage points"}, "heat of reaction": {"bar": "missed, with an error in a change of 11 kJ for each mole of atoms, against a bar of 8 and 27 for predicting no change", "least_change_taken_as_resolved": "11.1 kJ/mol of atoms"}}}, "warnings": "The compound is in the lowest of the ordered structures that were tried, which isn't always the one that is known, and it may form only when hot or under pressure. Most measured compounds of Cu, Ni, Fe and Co give out more heat than is calculated, so a positive heat needn't mean that one doesn't form. The rivals are the elements and a list of binary compounds, calculated in the same way, with no solid solutions or ternary compounds. Phonons aren't tested.", "volume_change_on_forming_from_the_solid_elements_percent": 0.83, "heat_of_formation_kJ_per_mole_of_atoms": -10.78, "energy_above_its_rivals_kJ_per_mole_of_atoms": 12.2, "rivals_lowest_mixture_by_shares_of_the_atoms": {"Sn": 0.083, "AuAl2": 0.063, "AuSn2": 0.688, "CoAl": 0.167}, "largest_move_of_an_atom_on_relaxing_angstrom": 0.44, "largest_strain_of_the_cells_shape_percent": 3.6, "passes_the_test_of_stability": false, "test_of_stability": "On relaxing, no atom moves by over 0.6 Å and the cell's shape strains by at most 12%. The crystal also lies at most 5 kJ for each mole of atoms above its rivals, or, if the compound without additives already lies above its own rivals, at most 5 kJ more than that.", "volume_cubic_angstrom_per_atom": 22.372, "density_g_per_cm3": 9.042, "structure_before_relaxing": {"cell_angstrom": [[6.7601, 0.0, 0.0], [0.0, 6.8708, 0.0], [0.0, 0.0, 11.5376]], "symbols": ["Au", "Au", "Au", "Au", "Au", "Au", "Co", "Co", "Sn", "Sn", "Al", "Sn", "Sn", "Sn", "Sn", "Sn", "Sn", "Sn", "Al", "Sn", "Sn", "Sn", "Sn", "Al"], "fractional_positions": [[0.0118, 0.1081, 0.1165], [0.9882, 0.8919, 0.8835], [0.4882, 0.8919, 0.6165], [0.5118, 0.1081, 0.3835], [0.5118, 0.3919, 0.8835], [0.4882, 0.6081, 0.1165], [0.9882, 0.6081, 0.3835], [0.0118, 0.3919, 0.6165], [0.1291, 0.0278, 0.6723], [0.8709, 0.9722, 0.3277], [0.3709, 0.9722, 0.1723], [0.6291, 0.0278, 0.8277], [0.6291, 0.4722, 0.3277], [0.3709, 0.5278, 0.6723], [0.8709, 0.5278, 0.8277], [0.1291, 0.4722, 0.1723], [0.1474, 0.2488, 0.4106], [0.8526, 0.7512, 0.5894], [0.3526, 0.7512, 0.9106], [0.6474, 0.2488, 0.0894], [0.6474, 0.2512, 0.5894], [0.3526, 0.7488, 0.4106], [0.8526, 0.7488, 0.0894], [0.1474, 0.2512, 0.9106]]}, "structure_after_relaxing": {"cell_angstrom": [[6.54, -0.0002, -0.0383], [0.0005, 6.9127, -0.0939], [-0.0646, -0.1589, 11.8793]], "symbols": ["Au", "Au", "Au", "Au", "Au", "Au", "Co", "Co", "Sn", "Sn", "Al", "Sn", "Sn", "Sn", "Sn", "Sn", "Sn", "Sn", "Al", "Sn", "Sn", "Sn", "Sn", "Al"], "fractional_positions": [[0.02053, 0.1005, 0.11928], [1.01586, 0.91743, 0.87628], [0.49341, 0.90483, 0.61589], [0.50972, 0.09392, 0.36913], [0.50147, 0.41201, 0.88946], [0.46269, 0.61862, 0.11262], [0.99152, 0.58785, 0.39081], [0.01418, 0.4122, 0.60864], [0.11229, 0.07738, 0.67349], [0.89824, 0.92375, 0.32216], [0.36113, 0.95306, 0.18033], [0.60893, 0.03211, 0.82944], [0.64236, 0.47384, 0.3246], [0.3623, 0.53366, 0.67745], [0.91228, 0.49223, 0.8116], [0.09472, 0.48353, 0.19165], [0.12812, 0.25595, 0.42535], [0.88058, 0.74495, 0.57429], [0.35617, 0.75781, 0.9241], [0.6154, 0.23387, 0.09568], [0.6664, 0.26738, 0.57433], [0.33807, 0.7373, 0.4169], [0.84596, 0.73792, 0.05321], [0.16764, 0.24791, 0.94329]]}, "additives_sites": "One ordered arrangement, the lowest that the learned potential PET-MAD found on relaxing candidates. It also gave the starting volume.", "run_times": ["search of arrangements with the learned potential PET-MAD (24 atoms): 97 s on 16 vCPUs (Intel Xeon).", "r²SCAN relaxation of the cell (24 atoms): 4,995 s on 16 vCPUs (AMD EPYC).", "r²SCAN relaxation of the cell (24 atoms): 2,102 s on 60 vCPUs (Intel Xeon).", "r²SCAN bands in the DFT code (24 atoms): 89 s on 60 vCPUs (Intel Xeon)."]}